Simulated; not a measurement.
{"formula": "BiInGa2S6", "space_group": "C2/c", "property": "lattice thermal conductivity", "of": {"temperature_K": 600}, "method": {"name": "the phonons' Boltzmann equation with three-phonon, four-phonon and isotope scattering, and wave-like tunnelling between branches, on forces from r²SCAN", "program": "The DFT code, phono3py 4.13 and FourPhonon 1.3, with our own scripts for the force constants", "known_error": "In our tests near 300 K, some in PBEsol, crystals that were too anharmonic for this method or had imaginary modes came out at 0.3 to 4 times the measured value."}, "notes": ["The crystal is taken as perfectly ordered, and any mixing of its elements on one kind of site, as in a solid solution, would usually lower the conductivity, and greatly if their masses differ widely.", "An element's sites are numbered in the order in which the structure lists them.", "Wavevectors q are in the reciprocal axes of the conventional cell.", "The vibrations are calculated without spin–orbit coupling, which can shift them with such heavy atoms."], "caution": "Some of these results are doubtful; see the notes after them.", "structure": {"cell": {"a": 12.255, "b": 11.786, "c": 6.571, "beta": 101.11}, "sites": [["Bi", "4e", 0, 0.1015, 0.25], ["In", "4e", 0, 0.7144, 0.25], ["Ga", "8f", 0.188, 0.4134, 0.2956], ["S", "8f", 0.1214, 0.101, 0.6548], ["S", "8f", 0.1275, 0.2582, 0.1032], ["S", "8f", 0.1397, 0.4225, 0.6164]], "relaxed_in": "r²SCAN", "starting_structure": "a calculated one from the Alexandria database"}, "values": {"conductivity_W_per_m_K": null}, "ground_state": {"method": "r²SCAN", "program": "dft", "energy_above_hull_meV_per_atom": 46, "magnetic_order": "none"}, "notes_on_the_results": {"notes": ["The conductivity isn't settled, since at 600 K the calculated widths of its phonons are on average 16.9% of their frequencies, counting none as over 100%, and we trust this perturbation theory only up to 8%. Without four-phonon scattering, whose calculated rates are unsure once they are so high, the mean width would be 9.7%. The fitted force constants give no imaginary phonon.", "The solution itself came to 0.70 W/(m K), as a mean over directions. That and the figures below may be far off, and count as no values. In our tests, crystals that were too anharmonic mostly came out at 0.4 to 0.9 times their measured conductivities, but CuI at 4 times. The force constants were fitted to the forces in 70 randomly displaced supercells, with Born charges found by perturbation theory with r²SCAN.", "By direction, the solution came to 0.65 W/(m K) along a, 0.61 along b and 0.82 along c, and its principal values are 0.61, 0.64 and 0.84. The lowest lies along b.", "The heat capacity is 1.74 MJ/(m³ K). In displacements as large as classical thermal motion's, the cubic forces are 27% of the harmonic ones. The strongest bonds set that figure, which says little of a loosely held atom. Over all the modes, most of which carry little heat, the phonons' widths are on average 16.9% of their frequencies, and would be 9.7% without four-phonon scattering. Four-phonon collisions make 28% of the scattering of those that carry the heat.", "Half of the heat is carried by phonons below 25 cm⁻¹, and nine tenths below 142, in a spectrum that reaches 395. Half is carried by free paths of over 23 nm, in modes that hold 0.19% of the heat capacity. Half is carried by phonons that are faster than 2.2 km/s, and half by those that live longer than 9.5 ps. These medians follow whichever modes still carry the heat, so more scattering can raise them.", "By frequency, in steps of 50 cm⁻¹ from zero, the shares of the heat are 81, 7, 3, 3, 2 and 1%, with 4% above 300. By branch, counted from the lowest at each wavevector, the first 6 carry 22, 37, 17, 4, 1 and 0%, and the other 54 together 19%.", "These are the 8 modes with the largest shares of the heat on this mesh of 350 wavevectors, each with its number of equivalent wavevectors, its frequency, speed and lifetime, and their joint share: branch 2 at q = (0, 0, 1/7), ×2, 19 cm⁻¹, 2.5 km/s, 38 ps, 6.9%; branch 2 at q = (0, 1/5, 0), ×2, 15 cm⁻¹, 2.6 km/s, 45 ps, 6.7%; branch 3 at q = (0, 0, 1/7), ×2, 34 cm⁻¹, 4.3 km/s, 12 ps, 6.3%; branch 1 at q = (1/5, 1/5, 0), ×4, 17 cm⁻¹, 2.1 km/s, 30 ps, 4.8%; branch 2 at q = (1/5, 1/5, 0), ×4, 20 cm⁻¹, 2.5 km/s, 17 ps, 4.1%; branch 3 at q = (1/5, 0, 0), ×2, 25 cm⁻¹, 4.3 km/s, 10 ps, 3.9%; branch 2 at q = (1/5, 0, 0), ×2, 13 cm⁻¹, 2.4 km/s, 27 ps, 3.2%; branch 3 at q = (0, 1/5, 0), ×2, 25 cm⁻¹, 4.3 km/s, 7.1 ps, 2.8%. The modes nearest Γ also stand for the longer waves that the mesh misses, so their shares, and those of the lowest frequencies, depend on the mesh. The four-phonon rates are sampled at random, so the lifetime and share of a mode that is scattered mostly that way can be far off.", "It would be 27% higher without four-phonon scattering, the same with one isotope of each element, and the same by relaxation times. Tunnelling between modes gives 45% of it, or 0.31 W/(m K), which is left out of the shares of the heat above. Our own correction for the longest sound waves, which phono3py's mesh samples poorly, gives 13% of the conductivity. In grains of 100 nm, whose walls scatter every phonon, it is 0.60 W/(m K), or 86% as much. That includes 0.31 W/(m K) of tunnelling, which was calculated again with the walls' scattering added to the modes' widths. Of the heat in those grains, tunnelling aside, half is carried below 31 cm⁻¹ and nine tenths below 191, and the lowest three branches carry 69%. With tunnelling, the conductivity within such a grain is 0.57 W/(m K) along a, 0.51 along b and 0.70 along c. Tunnelling isn't calculated again for the mean values without four-phonon scattering and with one isotope of each element, but is held at 0.31 W/(m K).", "By the fitted force constants, the lowest optical mode at Γ is 42 cm⁻¹, moving the atoms mostly along a, with 73% of its kinetic energy on Bi and 13% on S; and the lowest mode of the waves that double the cell, at q = (1/2, 1/2, 0), is 32 cm⁻¹, with 57% of its kinetic energy on Bi and 30% on S (19% on S3). Under 40 cm⁻¹ the fit can be off by tens of cm⁻¹, and can hide a weak instability. A mode can be low because its atoms are heavy, so these shares needn't show which atom is held most loosely.", "At 600 K its phonons are strongly damped. Heat then also shifts their frequencies, which is left out, and can change the value by a third or more.", "A separate calculation of its harmonic spectrum, by frozen waves, found no imaginary mode at its own wavevectors.", "The remaining notes are on the crystal's structure and ground state.", "Spin–orbit coupling narrows the gap in r²SCAN little, if at all. In our tests on such compounds of Pb, Bi or Po, that gap was typically 20 to 30% narrower than HSE06's, which may itself be too wide."]}, "run_times": {"this_property": ["Drawing of randomly displaced supercells: 2 s on 4 vCPUs (AMD EPYC).", "r²SCAN single point, 74 runs: from 11 s (80 atoms, 3 k-points) to 64 s (100 atoms, 2×2×2 k-mesh) on 16 vCPUs (Intel Xeon), summing to 35 min.", "r²SCAN DFPT permittivity and Born charges with their ground state (20 atoms, 36 k-points, further k-points of its own for the field's response): 2.0 min on 16 vCPUs (Intel Xeon).", "phono3py and FourPhonon, phonon Boltzmann transport with three-phonon scattering and randomly sampled four-phonon processes, after a fit of force constants to given forces (20 atoms, 350 three-phonon q-points): 5.4 min on 16 vCPUs (AMD EPYC).", "Together these used 11 vCPU-hours."]}}